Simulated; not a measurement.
{"material": "RuAl(110) on BaSO₄(001) (baryte structure)", "family": "metal films on ceramics with which they would react", "design": {"metal": "RuAl(110)", "substrate": "BaSO4(001)"}, "interface": "RuAl(110) on BaSO₄(001) (baryte structure)", "metal_structure": "caesium chloride", "model": "A clean film on a clean face, at 0 K. It is strained to a common cell with at least six of its atoms to a layer, and never to a smaller one or a multiple of that, even where the two lattices match, so it usually meets the face at many different sites. The work of adhesion is the work to part them, or twice the metal's surface energy if that is less. The contact angle follows from it by the Young–Dupré equation.", "method": "r²SCAN+rVV10 with PAW at 450 eV, in the DFT code. The learned potential PET-MAD searched for the face's reconstruction and the film's placing, and DFT relaxed the lowest that it found, with the ceramic's lower half held and the film's outer layers rigid. There is no dipole correction. Each material's crystal and surface energy, and an insulator's band edges, were calculated once beforehand, and aren't among this design's timed runs.", "check_against_measurements": {"summary": "This method failed its check. On 45 pairs that would react, changes in the work of adhesion were 1.3 J/m² from those of liquid drops, mostly read at second hand, where 0.45 was allowed and predicting none gives 0.94. Under half of the large changes had the right sign. The drops' works were divided by 0.78, for temperature. A real drop lies on the products of its reaction, while this film lies on the unreacted crystal. The angle was not scored, and the height and any barrier are unchecked.", "properties": {}}, "warnings": ["The film is perfectly ordered, and none of its elements is let gather at a face. Its contact angle is only formal."], "work_of_adhesion_J_per_m2": 0.52, "work_to_part_J_per_m2": 0.52, "work_to_part_before_sides_relax_J_per_m2": 0.62, "work_to_part_by_PET_MAD_J_per_m2": 0.35, "given_back_as_sides_relax_J_per_m2": {"film": 0.04, "ceramic": 0.06}, "contact_angle_degrees": 144, "metal_surface_energy_J_per_m2": 2.7, "ceramic_surface_energy_mean_of_both_faces_J_per_m2": 0.53, "first_layer_above_highest_ceramic_atom_angstrom": 2.18, "first_layer_to_nearest_ceramic_atom": {"Al–O": {"least_angstrom": 2.13, "mean_angstrom": 3.14, "film_atoms": 11, "film_atoms_near_the_least": 2, "near_means_within_angstrom": 0.35}, "Al–Ba": {"least_angstrom": 3.41, "mean_angstrom": 4.14, "film_atoms": 11, "film_atoms_near_the_least": 2, "near_means_within_angstrom": 0.35}, "Al–S": {"least_angstrom": 3.17, "mean_angstrom": 4.13, "film_atoms": 11, "film_atoms_near_the_least": 2, "near_means_within_angstrom": 0.35}, "Ru–O": {"least_angstrom": 2.27, "mean_angstrom": 3.05, "film_atoms": 11, "film_atoms_near_the_least": 3, "near_means_within_angstrom": 0.35}, "Ru–Ba": {"least_angstrom": 3.19, "mean_angstrom": 4.08, "film_atoms": 11, "film_atoms_near_the_least": 2, "near_means_within_angstrom": 0.35}, "Ru–S": {"least_angstrom": 3.33, "mean_angstrom": 4.07, "film_atoms": 11, "film_atoms_near_the_least": 3, "near_means_within_angstrom": 0.35}}, "in_the_top_angstrom_of_a_cell_of_the_bare_face": "3 O, 1 Ba and 1 S", "area_angstrom2": 143.5, "film_principal_strains": [0.0651, -0.0226], "angle_as_laid_between_film_shortest_in_plane_bond_and_face_shortest_repeat_degrees": 0.0, "k_mesh": [5, 1, 1], "electron_barrier_with_HSE06_edges_eV": 3.83, "ceramic_HSE06_gap_on_its_mesh_eV": 8.26, "barrier_range_over_the_middle_atoms_eV": 0.33, "barrier_definition": "The bulk's HSE06 conduction edge, lined up on the electrostatic potential at the slab's middle atoms, less the slab's r²SCAN+rVV10 Fermi level. The range is the span of those atoms' line-ups. That span is between single sites of a thin, relaxed slab, and isn't the mean's error. In 173 test designs the innermost atoms alone moved the mean by at most about 0.25 eV.", "bulk_HSE06_and_r2SCAN_edges_seconds_on_16_CPUs": 94, "crystals": ["BaSO₄ is indexed in Pnma, with a = 8.848 Å, b = 5.408 Å, c = 7.126 Å, as DFT relaxed it. It started from the Crystallography Open Database's entry 8107510, which PET-MAD relaxed first.", "RuAl is indexed in Pm-3m, with a = 2.977 Å, as DFT relaxed it. It started from the Crystallography Open Database's entry 1527371, which PET-MAD relaxed first."], "structure_relaxed_by_PET_MAD": {"cell_angstrom": [[0.0, 5.408, 0.0], [-26.543, 0.0, 0.0], [0.0, 0.0, 32.998]], "elements": ["O", "O", "O", "O", "O", "O", "Ba", "Ba", "Ba", "O", "O", "O", "O", "O", "O", "S", "S", "S", "S", "S", "S", "O", "O", "O", "O", "O", "O", "Ba", "Ba", "Ba", "O", "O", "O", "O", "O", "O", "O", "O", "O", "O", "O", "O", "Ba", "Ba", "Ba", "O", "O", "O", "O", "O", "O", "S", "S", "S", "S", "S", "S", "O", "O", "O", "O", "O", "O", "Ba", "Ba", "Ba", "O", "O", "O", "O", "O", "O", "O", "O", "O", "O", "O", "O", "Ba", "Ba", "Ba", "O", "O", "O", "O", "O", "O", "S", "S", "S", "S", "S", "S", "O", "O", "O", "O", "O", "O", "Ba", "Ba", "Ba", "O", "O", "O", "O", "O", "O", "O", "O", "O", "O", "O", "O", "Ba", "Ba", "Ba", "O", "O", "O", "O", "O", "O", "S", "S", "S", "S", "S", "S", "O", "O", "O", "O", "O", "O", "Ba", "Ba", "Ba", "O", "O", "O", "O", "O", "O", "Al", "Al", "Al", "Al", "Al", "Al", "Al", "Al", "Al", "Al", "Al", "Ru", "Ru", "Ru", "Ru", "Ru", "Ru", "Ru", "Ru", "Ru", "Ru", "Ru", "Al", "Al", "Al", "Al", "Al", "Al", "Al", "Al", "Al", "Al", "Al", "Ru", "Ru", "Ru", "Ru", "Ru", "Ru", "Ru", "Ru", "Ru", "Ru", "Ru", "Al", "Al", "Al", "Al", "Al", "Al", "Al", "Al", "Al", "Al", "Al", "Ru", "Ru", "Ru", "Ru", "Ru", "Ru", "Ru", "Ru", "Ru", "Ru", "Ru", "Al", "Al", "Al", "Al", "Al", "Al", "Al", "Al", "Al", "Al", "Al", "Ru", "Ru", "Ru", "Ru", "Ru", "Ru", "Ru", "Ru", "Ru", "Ru", "Ru"], "positions_angstrom": [[-7.122, 1.111, 5.5], [-15.97, 1.111, 5.5], [-24.818, 1.111, 5.5], [-0.708, 0.878, 5.826], [-9.556, 0.878, 5.826], [-18.404, 0.878, 5.826], [-6.027, 3.875, 6.414], [-14.875, 3.875, 6.414], [-23.722, 3.875, 6.414], [-3.839, 0.068, 6.521], [-12.686, 0.068, 6.521], [-21.534, 0.068, 6.521], [-3.685, 2.506, 6.386], [-12.533, 2.506, 6.386], [-21.381, 2.506, 6.386], [-8.257, 1.113, 6.445], [-17.105, 1.113, 6.445], [-25.953, 1.113, 6.445], [-3.863, 1.338, 7.285], [-12.711, 1.338, 7.285], [-21.558, 1.338, 7.285], [-8.02, 0.027, 7.463], [-16.868, 0.027, 7.463], [-25.715, 0.027, 7.463], [-8.248, 2.423, 7.187], [-17.096, 2.423, 7.187], [-25.944, 2.423, 7.187], [-1.658, 4.076, 7.543], [-10.506, 4.076, 7.543], [-19.353, 4.076, 7.543], [-5.173, 1.474, 7.966], [-14.021, 1.474, 7.966], [-22.869, 1.474, 7.966], [-2.744, 1.321, 8.265], [-11.592, 1.321, 8.265], [-20.439, 1.321, 8.265], [-6.094, 4.061, 9.077], [-14.942, 4.061, 9.077], [-23.79, 4.061, 9.077], [-3.669, 4.02, 9.445], [-12.517, 4.02, 9.445], [-21.365, 4.02, 9.445], [-7.23, 1.331, 9.808], [-16.078, 1.331, 9.808], [-24.925, 1.331, 9.808], [-0.738, 5.271, 10.01], [-9.586, 5.271, 10.01], [-18.433, 5.271, 10.01], [-0.707, 2.868, 10.0], [-9.555, 2.868, 10.0], [-18.403, 2.868, 10.0], [-4.996, 4.044, 10.074], [-13.844, 4.044, 10.074], [-22.692, 4.044, 10.074], [-0.574, 4.069, 10.877], [-9.422, 4.069, 10.877], [-18.27, 4.069, 10.877], [-5.129, 5.255, 10.929], [-13.977, 5.255, 10.929], [-22.825, 5.255, 10.929], [-5.162, 2.846, 10.94], [-14.01, 2.846, 10.94], [-22.858, 2.846, 10.94], [-2.798, 1.37, 11.076], [-11.646, 1.37, 11.076], [-20.494, 1.37, 11.076], [-8.092, 4.083, 11.498], [-16.94, 4.083, 11.498], [-25.787, 4.083, 11.498], [-1.666, 4.056, 11.875], [-10.514, 4.056, 11.875], [-19.362, 4.056, 11.875], [-7.237, 1.391, 12.65], [-16.054, 1.364, 12.732], [-24.864, 1.344, 12.737], [-0.749, 1.364, 13.075], [-9.663, 1.304, 13.064], [-18.477, 1.369, 13.116], [-6.089, 4.053, 13.35], [-14.946, 4.09, 13.375], [-23.783, 4.068, 13.372], [-3.721, 0.123, 13.567], [-12.673, 0.241, 13.759], [-21.449, 0.16, 13.644], [-3.726, 2.537, 13.603], [-12.593, 2.652, 13.587], [-21.449, 2.574, 13.663], [-8.319, 1.362, 13.654], [-17.142, 1.378, 13.731], [-25.973, 1.355, 13.715], [-3.82, 1.317, 14.444], [-12.749, 1.511, 14.53], [-21.54, 1.36, 14.516], [-8.118, 0.167, 14.53], [-16.994, 0.191, 14.629], [-25.846, 0.157, 14.606], [-8.201, 2.577, 14.52], [-16.995, 2.6, 14.587], [-25.827, 2.563, 14.589], [-1.636, 4.034, 14.616], [-10.503, 4.158, 14.657], [-19.337, 4.072, 14.643], [-5.088, 1.301, 15.182], [-14.048, 1.619, 15.216], [-22.809, 1.355, 15.259], [-2.651, 1.3, 15.375], [-11.623, 1.555, 15.498], [-20.375, 1.354, 15.446], [-6.063, 3.986, 16.199], [-14.962, 4.31, 16.584], [-23.826, 4.061, 16.408], [-3.656, 3.971, 16.628], [-12.556, 4.359, 17.054], [-21.387, 4.127, 16.784], [-7.192, 1.392, 16.91], [-16.015, 1.496, 17.053], [-24.859, 1.412, 17.007], [-0.556, 5.344, 17.565], [-9.627, 5.386, 17.065], [-18.217, 5.266, 17.477], [-0.725, 2.949, 17.285], [-9.514, 2.979, 17.304], [-18.489, 2.882, 17.247], [-5.01, 4.036, 17.239], [-13.914, 4.234, 17.633], [-22.731, 4.068, 17.414], [-0.724, 4.055, 18.267], [-9.282, 4.276, 18.0], [-18.24, 3.98, 18.208], [-5.137, 5.298, 18.008], [-14.124, 5.365, 18.6], [-22.903, 5.27, 18.276], [-5.177, 2.87, 18.154], [-14.026, 2.926, 18.329], [-22.829, 2.824, 18.224], [-2.965, 1.369, 18.012], [-11.695, 1.489, 18.207], [-20.59, 1.25, 18.114], [-7.896, 4.4, 18.438], [-16.978, 3.726, 18.925], [-26.14, 3.831, 19.226], [-2.02, 4.066, 19.004], [-10.247, 4.375, 19.144], [-19.399, 4.031, 19.18], [-19.222, 4.31, 21.199], [-16.763, 6.255, 21.31], [-24.05, 5.805, 21.338], [-21.617, 7.701, 21.4], [-26.423, 3.786, 21.228], [-31.265, 5.267, 21.315], [-28.872, 7.227, 21.401], [-33.713, 8.704, 21.333], [-38.528, 4.764, 21.383], [-36.095, 6.725, 21.368], [-40.946, 8.182, 21.282], [-19.196, 6.989, 21.3], [-16.796, 3.51, 21.176], [-23.984, 8.456, 21.272], [-21.668, 5.035, 21.294], [-26.455, 6.502, 21.291], [-31.286, 7.945, 21.222], [-28.867, 4.571, 21.189], [-33.702, 6.012, 21.26], [-38.513, 7.45, 21.331], [-36.146, 3.954, 21.217], [-40.906, 5.491, 21.127], [-20.413, 5.992, 23.321], [-17.979, 7.988, 23.308], [-25.237, 7.491, 23.307], [-22.837, 4.029, 23.329], [-27.672, 5.494, 23.304], [-32.481, 6.986, 23.294], [-30.067, 3.554, 23.284], [-34.905, 4.991, 23.294], [-39.759, 6.446, 23.305], [-37.295, 8.465, 23.337], [-42.132, 4.526, 23.257], [-18.004, 5.251, 23.307], [-42.133, 7.224, 23.334], [-22.832, 6.735, 23.374], [-20.393, 8.723, 23.324], [-25.258, 4.766, 23.322], [-30.081, 6.243, 23.357], [-27.642, 8.226, 23.333], [-32.485, 4.28, 23.338], [-37.314, 5.747, 23.36], [-34.892, 7.712, 23.361], [-39.737, 3.767, 23.341], [-19.212, 4.275, 25.392], [-16.799, 6.242, 25.392], [-24.038, 5.75, 25.392], [-21.625, 7.717, 25.392], [-26.451, 3.784, 25.392], [-31.277, 5.258, 25.392], [-28.864, 7.225, 25.392], [-33.69, 8.7, 25.392], [-38.516, 4.767, 25.392], [-36.103, 6.733, 25.392], [-40.929, 8.208, 25.392], [-19.212, 6.979, 25.393], [-16.799, 3.538, 25.393], [-24.038, 8.454, 25.393], [-21.625, 5.013, 25.393], [-26.451, 6.488, 25.393], [-31.277, 7.962, 25.393], [-28.864, 4.521, 25.393], [-33.69, 5.996, 25.393], [-38.516, 7.471, 25.393], [-36.103, 4.029, 25.393], [-40.929, 5.504, 25.393], [-20.418, 5.996, 27.498], [-18.005, 7.962, 27.498], [-25.244, 7.471, 27.498], [-22.831, 4.029, 27.498], [-27.658, 5.504, 27.498], [-32.484, 6.979, 27.498], [-30.07, 3.538, 27.498], [-34.897, 5.013, 27.498], [-39.723, 6.488, 27.498], [-37.31, 8.454, 27.498], [-42.136, 4.521, 27.498], [-18.005, 5.258, 27.498], [-42.136, 7.225, 27.498], [-22.831, 6.733, 27.498], [-20.418, 8.7, 27.498], [-25.244, 4.767, 27.498], [-30.07, 6.242, 27.498], [-27.658, 8.208, 27.498], [-32.484, 4.275, 27.498], [-37.31, 5.75, 27.498], [-34.897, 7.717, 27.498], [-39.723, 3.784, 27.498]]}, "structure_relaxed_by_DFT": {"cell_angstrom": [[0.0, 5.408, 0.0], [-26.543, 0.0, 0.0], [0.0, 0.0, 32.998]], "elements": ["O", "O", "O", "O", "O", "O", "Ba", "Ba", "Ba", "O", "O", "O", "O", "O", "O", "S", "S", "S", "S", "S", "S", "O", "O", "O", "O", "O", "O", "Ba", "Ba", "Ba", "O", "O", "O", "O", "O", "O", "O", "O", "O", "O", "O", "O", "Ba", "Ba", "Ba", "O", "O", "O", "O", "O", "O", "S", "S", "S", "S", "S", "S", "O", "O", "O", "O", "O", "O", "Ba", "Ba", "Ba", "O", "O", "O", "O", "O", "O", "O", "O", "O", "O", "O", "O", "Ba", "Ba", "Ba", "O", "O", "O", "O", "O", "O", "S", "S", "S", "S", "S", "S", "O", "O", "O", "O", "O", "O", "Ba", "Ba", "Ba", "O", "O", "O", "O", "O", "O", "O", "O", "O", "O", "O", "O", "Ba", "Ba", "Ba", "O", "O", "O", "O", "O", "O", "S", "S", "S", "S", "S", "S", "O", "O", "O", "O", "O", "O", "Ba", "Ba", "Ba", "O", "O", "O", "O", "O", "O", "Al", "Al", "Al", "Al", "Al", "Al", "Al", "Al", "Al", "Al", "Al", "Ru", "Ru", "Ru", "Ru", "Ru", "Ru", "Ru", "Ru", "Ru", "Ru", "Ru", "Al", "Al", "Al", "Al", "Al", "Al", "Al", "Al", "Al", "Al", "Al", "Ru", "Ru", "Ru", "Ru", "Ru", "Ru", "Ru", "Ru", "Ru", "Ru", "Ru", "Al", "Al", "Al", "Al", "Al", "Al", "Al", "Al", "Al", "Al", "Al", "Ru", "Ru", "Ru", "Ru", "Ru", "Ru", "Ru", "Ru", "Ru", "Ru", "Ru", "Al", "Al", "Al", "Al", "Al", "Al", "Al", "Al", "Al", "Al", "Al", "Ru", "Ru", "Ru", "Ru", "Ru", "Ru", "Ru", "Ru", "Ru", "Ru", "Ru"], "positions_angstrom": [[-7.122, 1.111, 5.5], [-15.97, 1.111, 5.5], [-24.818, 1.111, 5.5], [-0.708, 0.878, 5.826], [-9.556, 0.878, 5.826], [-18.404, 0.878, 5.826], [-6.027, 3.875, 6.414], [-14.875, 3.875, 6.414], [-23.722, 3.875, 6.414], [-3.839, 0.068, 6.521], [-12.686, 0.068, 6.521], [-21.534, 0.068, 6.521], [-3.685, 2.506, 6.386], [-12.533, 2.506, 6.386], [-21.381, 2.506, 6.386], [-8.257, 1.113, 6.445], [-17.105, 1.113, 6.445], [-25.953, 1.113, 6.445], [-3.863, 1.338, 7.285], [-12.711, 1.338, 7.285], [-21.558, 1.338, 7.285], [-8.02, 0.027, 7.463], [-16.868, 0.027, 7.463], [-25.715, 0.027, 7.463], [-8.248, 2.423, 7.187], [-17.096, 2.423, 7.187], [-25.944, 2.423, 7.187], [-1.658, 4.076, 7.543], [-10.506, 4.076, 7.543], [-19.353, 4.076, 7.543], [-5.173, 1.474, 7.966], [-14.021, 1.474, 7.966], [-22.869, 1.474, 7.966], [-2.744, 1.321, 8.265], [-11.592, 1.321, 8.265], [-20.439, 1.321, 8.265], [-6.094, 4.061, 9.077], [-14.942, 4.061, 9.077], [-23.79, 4.061, 9.077], [-3.669, 4.02, 9.445], [-12.517, 4.02, 9.445], [-21.365, 4.02, 9.445], [-7.23, 1.331, 9.808], [-16.078, 1.331, 9.808], [-24.925, 1.331, 9.808], [-0.738, 5.271, 10.01], [-9.586, 5.271, 10.01], [-18.433, 5.271, 10.01], [-0.707, 2.868, 10.0], [-9.555, 2.868, 10.0], [-18.403, 2.868, 10.0], [-4.996, 4.044, 10.074], [-13.844, 4.044, 10.074], [-22.692, 4.044, 10.074], [-0.574, 4.069, 10.877], [-9.422, 4.069, 10.877], [-18.27, 4.069, 10.877], [-5.129, 5.255, 10.929], [-13.977, 5.255, 10.929], [-22.825, 5.255, 10.929], [-5.162, 2.846, 10.94], [-14.01, 2.846, 10.94], [-22.858, 2.846, 10.94], [-2.798, 1.37, 11.076], [-11.646, 1.37, 11.076], [-20.494, 1.37, 11.076], [-8.092, 4.083, 11.498], [-16.94, 4.083, 11.498], [-25.787, 4.083, 11.498], [-1.666, 4.056, 11.875], [-10.514, 4.056, 11.875], [-19.362, 4.056, 11.875], [-7.191, 1.383, 12.606], [-16.05, 1.367, 12.651], [-24.851, 1.366, 12.662], [-0.734, 1.354, 12.98], [-9.616, 1.316, 12.973], [-18.472, 1.38, 13.019], [-6.067, 4.071, 13.373], [-14.92, 4.106, 13.422], [-23.756, 4.074, 13.409], [-3.701, 0.163, 13.522], [-12.617, 0.25, 13.61], [-21.413, 0.173, 13.568], [-3.693, 2.573, 13.537], [-12.569, 2.658, 13.527], [-21.413, 2.582, 13.58], [-8.288, 1.371, 13.6], [-17.143, 1.386, 13.646], [-25.965, 1.365, 13.635], [-3.817, 1.364, 14.394], [-12.73, 1.487, 14.434], [-21.54, 1.373, 14.44], [-8.11, 0.186, 14.487], [-17.004, 0.199, 14.54], [-25.829, 0.17, 14.521], [-8.177, 2.592, 14.447], [-16.996, 2.603, 14.5], [-25.841, 2.572, 14.506], [-1.631, 4.081, 14.649], [-10.505, 4.163, 14.66], [-19.33, 4.081, 14.669], [-5.112, 1.362, 15.08], [-14.055, 1.544, 15.071], [-22.851, 1.369, 15.103], [-2.673, 1.351, 15.345], [-11.629, 1.51, 15.42], [-20.419, 1.371, 15.41], [-6.059, 4.034, 16.09], [-14.949, 4.252, 16.279], [-23.849, 4.068, 16.254], [-3.649, 4.024, 16.486], [-12.52, 4.294, 16.669], [-21.403, 4.134, 16.547], [-7.202, 1.441, 16.945], [-16.006, 1.458, 17.011], [-24.875, 1.412, 16.98], [-0.638, 5.355, 17.298], [-9.626, 5.415, 17.024], [-18.264, 5.228, 17.321], [-0.719, 2.95, 17.244], [-9.567, 2.99, 17.079], [-18.474, 2.835, 17.136], [-4.992, 4.084, 17.115], [-13.859, 4.203, 17.294], [-22.718, 4.075, 17.225], [-0.73, 4.137, 18.138], [-9.3, 4.228, 17.872], [-18.254, 3.957, 18.087], [-5.116, 5.343, 17.881], [-14.033, 5.358, 18.218], [-22.864, 5.274, 18.086], [-5.147, 2.915, 18.019], [-13.964, 2.922, 18.029], [-22.797, 2.833, 18.031], [-2.94, 1.432, 18.028], [-11.69, 1.476, 18.178], [-20.552, 1.258, 18.141], [-7.901, 4.281, 18.275], [-16.978, 3.762, 18.791], [-26.121, 4.063, 19.07], [-2.016, 4.168, 18.886], [-10.251, 4.237, 19.018], [-19.415, 3.985, 19.04], [-19.242, 4.271, 21.156], [-16.787, 6.202, 21.264], [-24.063, 5.764, 21.294], [-21.616, 7.677, 21.357], [-26.412, 3.774, 21.164], [-31.281, 5.201, 21.272], [-28.888, 7.211, 21.365], [-33.725, 8.682, 21.272], [-38.545, 4.724, 21.351], [-36.104, 6.684, 21.307], [-40.939, 8.184, 21.248], [-19.206, 6.945, 21.291], [-16.811, 3.463, 21.14], [-23.989, 8.408, 21.246], [-21.684, 5.004, 21.28], [-26.472, 6.514, 21.284], [-31.308, 7.89, 21.22], [-28.856, 4.543, 21.147], [-33.696, 5.989, 21.25], [-38.53, 7.408, 21.316], [-36.156, 3.936, 21.175], [-40.916, 5.486, 21.164], [-20.429, 5.962, 23.318], [-17.986, 7.966, 23.292], [-25.235, 7.468, 23.303], [-22.847, 3.995, 23.32], [-27.687, 5.455, 23.291], [-32.49, 6.952, 23.298], [-30.064, 3.526, 23.265], [-34.917, 4.951, 23.272], [-39.765, 6.414, 23.307], [-37.291, 8.442, 23.313], [-42.148, 4.489, 23.242], [-18.02, 5.223, 23.278], [-42.145, 7.199, 23.293], [-22.84, 6.701, 23.335], [-20.406, 8.694, 23.294], [-25.264, 4.744, 23.279], [-30.09, 6.207, 23.318], [-27.641, 8.194, 23.297], [-32.491, 4.244, 23.3], [-37.318, 5.719, 23.324], [-34.9, 7.68, 23.312], [-39.739, 3.731, 23.32], [-19.22, 4.247, 25.353], [-16.806, 6.214, 25.353], [-24.046, 5.722, 25.353], [-21.632, 7.689, 25.353], [-26.459, 3.756, 25.353], [-31.285, 5.231, 25.353], [-28.872, 7.197, 25.353], [-33.698, 8.672, 25.353], [-38.524, 4.739, 25.353], [-36.111, 6.706, 25.353], [-40.937, 8.18, 25.353], [-19.219, 6.951, 25.353], [-16.806, 3.51, 25.353], [-24.046, 8.426, 25.353], [-21.632, 4.985, 25.353], [-26.458, 6.46, 25.353], [-31.285, 7.935, 25.353], [-28.872, 4.493, 25.353], [-33.698, 5.968, 25.353], [-38.524, 7.443, 25.353], [-36.111, 4.002, 25.353], [-40.937, 5.476, 25.353], [-20.426, 5.968, 27.458], [-18.013, 7.935, 27.458], [-25.252, 7.443, 27.458], [-22.839, 4.002, 27.458], [-27.665, 5.476, 27.458], [-32.491, 6.951, 27.458], [-30.078, 3.51, 27.458], [-34.904, 4.985, 27.458], [-39.73, 6.46, 27.458], [-37.317, 8.426, 27.458], [-42.143, 4.493, 27.458], [-18.013, 5.231, 27.458], [-42.143, 7.197, 27.458], [-22.839, 6.706, 27.458], [-20.426, 8.672, 27.458], [-25.252, 4.739, 27.458], [-30.078, 6.214, 27.458], [-27.665, 8.18, 27.458], [-32.491, 4.247, 27.458], [-37.317, 5.722, 27.458], [-34.904, 7.689, 27.458], [-39.73, 3.756, 27.458]]}, "notes_on_the_results": {"warnings": ["By PET-MAD's energies of known phases, these two would react, by 0.73 eV an atom. This is their contact before any new phase has grown."]}, "run_times": ["search of a film's placings with PET-MAD (232 atoms): 262 s on 16 vCPUs (Intel Xeon).", "r²SCAN+rVV10 relaxation of a slab, 5 runs (88 to 232 atoms): 71 to 1,247 s each on 16 vCPUs (AMD EPYC, Intel Xeon).", "r²SCAN+rVV10 levels of a slab (232 atoms): 200 s on 16 vCPUs (AMD EPYC)."]}